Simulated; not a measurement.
{"formula": "Cs2CuCrSe4", "space_group": "Fddd", "property": "relaxed structure and formation energy", "method": {"name": "r²SCAN+rVV10", "program": "dft"}, "notes": ["A learned potential took the relaxation's first steps, and DFT finished it. No distortion of lower symmetry was looked for, except any that an order of spins or orbitals brings, so the crystal may be unstable against one.", "The hull is built from a list of measured and predicted phases of these elements, in the same method. Most of those were relaxed by a learned potential and then loosely by DFT, which in a few left the potential's cell as it was.", "In our tests the cohesive energies of 22 transition metals missed by 0.4 eV per atom on average, and a compound carries its elements' errors in proportion.", "The states at the Fermi level are averaged over about 0.1 eV.", "The formation energy is relative to bcc Cs, fcc Cu, antiferromagnetic bcc Cr and trigonal Se.", "Without a U, r²SCAN+rVV10 can turn an insulating sulfide or selenide with moments into a metal, as r²SCAN did GaV₄S₈ in our tests, though most such metals had no gap in HSE06 either.", "r²SCAN+rVV10 can give a metal moments that are too large, or that the real one lacks, and can choose the wrong order."], "structure": {"origin_choice": 2, "cell": {"a": 5.72, "b": 14.055, "c": 24.839}, "sites": [["Cs", "16g", 0.125, 0.125, 0.446], ["Cu", "8a", 0.125, 0.125, 0.125], ["Cr", "8b", 0.125, 0.125, 0.625], ["Se", "32h", 0.1101, 0.2826, 0.9278]], "relaxed_in": "r²SCAN+rVV10", "before_relaxation": {"source": "a guess, made by putting other elements into another crystal's structure, and relaxing or resizing it with learned potentials", "space_group": "Fddd", "origin_choice": 2, "cell": {"a": 5.772, "b": 14.559, "c": 25.329}, "sites": [["Cs", "16g", 0.125, 0.125, 0.4455], ["Cu", "8a", 0.125, 0.125, 0.125], ["Cr", "8b", 0.125, 0.125, 0.625], ["Se", "32h", 0.1096, 0.2854, 0.9266]]}}, "values": {"formation_energy_eV_per_atom": -0.897, "energy_above_hull_meV_per_atom": 44, "cohesive_energy_eV_per_atom": 3.43, "band_gap_eV": 0.0, "states_at_fermi_level_per_eV_per_atom": 0.51, "unenhanced_sommerfeld_coefficient_mJ_per_K2_per_mol_of_atoms": 1.2, "density_g_per_cm3": 4.64, "volume_Å3_per_atom": 31.2, "magnetic_order": "ferromagnetic", "kind_of_order_is_decided_in_this_method": true, "net_moment_μB_per_formula_unit": 1.0, "dimensions_of_bonding": 3, "is_polar": false, "nearest_neighbours_Å": {"Cr–Se": 2.28, "Cu–Se": 2.39, "Cs–Se": 3.58}, "neighbours": {"Cs": "8 Se at 3.58 to 3.79 Å", "Cu": "4 Se at 2.39 Å and 2 Cr at 2.86 Å [CuSe₄ tetrahedron, angles 101 to 114°]", "Cr": "4 Se at 2.28 Å and 2 Cu at 2.86 Å [CrSe₄ tetrahedron]", "Se": "1 Cr at 2.28 Å, 1 Cu at 2.39 Å (Cr–Se–Cu 75°) and 4 Cs at 3.58 to 3.79 Å"}, "lowest_mixture_of_other_formulas": [{"formula": "CsCr3Se5", "space_group": "C2/m", "share_of_atoms": 0.375, "formation_energy_eV_per_atom": -1.013, "structure_is_by_analogy": true}, {"formula": "CsCu2Se2", "space_group": "I4/mmm", "share_of_atoms": 0.312, "formation_energy_eV_per_atom": -0.67, "structure_is_by_analogy": true}, {"formula": "Cs2Se2", "space_group": "Pbam", "share_of_atoms": 0.208, "formation_energy_eV_per_atom": -1.179, "structure_is_by_analogy": true}, {"formula": "Cs2Se3", "space_group": "Cmc2_1", "share_of_atoms": 0.104, "formation_energy_eV_per_atom": -1.013, "structure_is_from": "the Materials Project"}], "energy_above_that_mixture_meV_per_atom": 44}, "notes_on_the_results": {"notes": ["Through its 4 Se, Cu shares edges with 2 Cr. Through its 4 Se, Cr shares edges with 2 Cu. That count leaves out Cs.", "Another structure of this formula, one from Alexandria in space group Fddd too but with its atoms arranged differently, lies 6 meV per atom above the crystal.", "The relaxed crystal is itself among the listed phases, one built by analogy with a form of Cs₂NiCrSe₄."], "on_the_method": {"known_error": "On compounds with a large volume per atom in our tests, it missed measured formation enthalpies by 0.06 eV per atom and volumes by 1.7% on average. Its competing phases and elements may have used any of our builds. Put on one zero, their energies agreed within 0.13 meV per atom in nine of ten, but about one magnetic run in fifty ended in another state."}}, "run_times": {"relaxation_and_ground_state": ["The learned potential PET-OMat, first guess at the structure, which DFT may not use (16 atoms): 11 s on 4 vCPUs (AMD EPYC).", "r²SCAN+rVV10 single point (16 atoms, 20 k-points, spin-polarised): 44 s on 4 vCPUs (Intel Xeon).", "r²SCAN+rVV10 single point, 16 runs: from 10 s (16 atoms, 96 k-points, spin-polarised, light settings) to 4.2 min (32 atoms, 48 k-points, spin-polarised, light settings) on 16 vCPUs, summing to 15 min.", "r²SCAN+rVV10 relaxation (16 atoms, 80 k-points, spin-polarised, 5 steps): 20 s on 16 vCPUs (AMD EPYC).", "r²SCAN+rVV10 single point with band energies, 3 runs (16 atoms, 225 k-points, spin-polarised): from 42 s (bands at 130 k-points) to 81 s (bands at 36 k-points) on 16 vCPUs, summing to 3.0 min.", "Together these used 5.1 vCPU-hours."]}}